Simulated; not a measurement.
{"property": "binding of a point defect to a dislocation", "host": "AlN", "host_structure": "wurtzite", "dislocation": "perfect basal screw dislocation", "burgers_vector": "1/3⟨11-20⟩, 3.11 Å long", "line": "⟨11-20⟩", "form": "shuffle set, in the middle of a six-membered ring (rings as seen along the line)", "defect": "Ge in place of Al", "series": ["Substitutes for Al, and its vacancy, at the perfect basal screw dislocation (shuffle set) in AlN, by defect", "Ge in place of Al at the dislocations of AlN, by dislocation"], "definition": "The defect's energy in the perfect crystal less that at its best place found at the core, each over the same cell without it, so that a positive value means attraction. The defect is defined by the atoms added and removed, and may take any shape. The main value has the Fermi level at the middle of each method's own gap, and on each side the charge that HSE06 makes stable there, among those found. The cores' own bands keep their filling.", "cell": "A periodic cell of 576 atoms, 12.4 Å long along the line, has two straight dislocations of opposite sign. Each lies 15 Å from the nearest other, and the cell was strained to cancel its mean stress, except along the line. They were begun undissociated, and the cell is too small for widely split partials. One dislocation takes the defect.", "method": "Plane-wave PAW DFT in our DFT code, at 0 K, with no vibrations or spin–orbit coupling. Every run has a cutoff of 330 eV (the middle of its fade, and below the program's default for many elements) and Gaussian smearing of 0.01 eV. r²SCAN relaxed the structures, at its own lattice. The values in HSE06 and a dielectric-dependent r²SCAN hybrid (23.6% exact exchange, which is 1/ε∞ in r²SCAN) are single points on those. Each supercell's energy follows our DFT code's search for lower electronic states, magnetic ones included. The reference is a perfect supercell of 576 atoms with the same length along the line. Forces are under 0.02 eV/Å, at the k-point (¼, ¼, ¼). Charged cells have Kumagai and Oba's correction, with r²SCAN's static permittivity (a mean of 8.2), and the two cells are aligned by the potential at the atoms farthest from the cores. A charge counts only where our own test finds its carriers bound to the defect, and not spread through the cell or along a core. A carrier that only a hybrid's own relaxation would trap is missed.", "search": "At the core the learned potential PET-MAD made 57 relaxations, from unlike sites and from random leaps. At each charge of the main search another learned potential relaxed 34 starts. DFT relaxed 26 structures: the lowest of those and some sites picked for their strain or bonding, and at other charges its own lowest and some with a bond opened. The perfect crystal was searched likewise, with 12 in DFT.", "known_errors": "This kind of calculation missed its small check against measurements. In Si, r²SCAN binds neutral O 44% and neutral B 90% more strongly than measured, and neutral Au 53% more weakly, though measurements average over sites. A weaker check of sites, mostly against images of nitride alloys, passed with 9 of 10: in eight cases in GaN, AlN and diamond (four from one experiment) r²SCAN puts the solute on the observed side of the core, as its size alone would, and in GaN it picks the dislocation that gathers more Al, but not the one that gathers more Mg. Binding energies in other hosts, and the charge levels, are unchecked. In 15 repeats, a cell with 1.8 times the atoms changed r²SCAN's binding by 0.025 eV (3%) on average, and by up to 0.08 eV (20%) for a charged dopant in GaAs. In 5, a longer line changed it by 0.016 eV (1%) on average. In 29 random cases, two searches from different seeds, one twice as wide and neither with exchanges of atoms, gave main values within 0.05 eV in 25. For a vacancy and an interstitial in SiC they differed by 0.6 and 0.7 eV (19 and 66%). In 6 cases the energy at some charge differed by over 0.1 eV, so the other charges and the levels are less sure. On 67 bindings in 14 semiconductors, r²SCAN in VASP differed by 0.024 eV (2%) on average, and at most by 0.18 eV (43%), for Cu in InP. That leaves out five in which VASP ended in another spin state, and those in which it gave no value. In 58 tests of r²SCAN, PBEsol and RPBE on small cells, these settings gave forces within 0.5% of those at 600 eV with the default cores.", "charge": {"at_the_core": 1, "in_the_perfect_crystal": 1}, "binding_energy_eV": {"r²SCAN": 0.13, "HSE06": 0.12, "dielectric-dependent r²SCAN hybrid": 0.13}, "agreement": "All find attraction. They span 0.01 eV, or 8% of their mean size.", "by_charge": {"+1": {"r²SCAN at the core": "4 N at 1.85–1.91 Å, 0.0 μB", "r²SCAN in the perfect crystal": "4 N at 1.87–1.88 Å, 0.0 μB", "binding_eV": {"r²SCAN": 0.13, "HSE06": 0.12}}, "0": {"r²SCAN at the core": "3 N at 1.86–2.02 Å, 1.0 μB", "r²SCAN in the perfect crystal": "4 N at 1.98–2.01 Å, 1.0 μB", "binding_eV": {"r²SCAN": 1.56}}, "−1": {"r²SCAN at the core": "3 N at 1.91–2.27 Å, 0.0 μB", "r²SCAN in the perfect crystal": "3 N at 2.02 Å, 0.0 μB", "binding_eV": {"r²SCAN": 2.18, "HSE06": 2.12}}, "−2": {"r²SCAN at the core": "2 N + 1 Al at 2.03–2.53 Å, 1.0 μB", "r²SCAN in the perfect crystal": "3 N at 2.04–2.52 Å, 1.0 μB, and metastable, as freeing carriers to a band gains 0.36 eV"}, "−3": {"r²SCAN at the core": "3 N + 1 Al at 2.04–2.54 Å, 0.0 μB", "r²SCAN in the perfect crystal": "3 N at 2.10–2.54 Å, 0.0 μB, and metastable, as freeing carriers to a band gains 0.76 eV"}}, "charge_levels": {"about": "Transitions between the charges that count, in eV above the perfect crystal's valence edge, so with no shallow, hydrogen-like ones. HSE06 has only the charges that r²SCAN makes stable in or near its gap, at the core or in the crystal. The core's are given only within the window in which the clean core stays neutral, as judged by the clean array's bands and by opening a bond to trap two carriers, with like trials of one. Here it's narrowed by a deeper trap, which separate runs found by relaxing a guest's charged form without the guest.", "r²SCAN": {"crystal's_gap": 4.91, "in_the_perfect_crystal": {"+1/−1": 4.15}, "window": [0.28, 4.6], "at_the_core": {"+1/−1": 3.12, "−1/−3": 4.42}, "binding_eV_with_the_Fermi_level_at_the_window's_ends": [0.13, 2.55]}, "HSE06": {"crystal's_gap": 5.59, "in_the_perfect_crystal": {"+1/−1": 4.76}, "window": [0.27, 5.17], "at_the_core": {"+1/−1": 3.76, "−1/−3": 4.96}, "binding_eV_with_the_Fermi_level_at_the_window's_ends": [0.12, 2.53]}}, "by_place": {"about": "r²SCAN's binding at each unlike place that it relaxed, with the charge +1 there and in the perfect crystal.", "columns": ["x from the core's middle (Å)", "y", "the clean site's volume (% over the crystal's)", "nearest atoms", "binding (eV)"], "rows": [[-3.5, 1.7, 0.2, "4 N at 1.85–1.91 Å", 0.13], [2.0, -3.3, -0.1, "4 N at 1.86–1.92 Å", 0.13], [7.3, 6.6, 0.0, "4 N at 1.87–1.88 Å", 0.01, "between the dislocations"], [-1.7, -0.8, 0.8, "4 N at 1.83–2.02 Å", -0.02], [1.9, 1.7, -0.3, "4 N at 1.87–1.91 Å", -0.07], [1.0, -0.8, 3.4, "4 N at 1.90–1.98 Å", -0.08], [-0.8, 1.7, 2.7, "4 N at 1.83–2.02 Å", -0.17]]}, "structures_in_r²SCAN": {"about": "Of the main states. Atoms are given in Å from the guest, with z along the line, and at the core y normal to (0001). The crystal's nearest neighbours are 1.89 Å apart. A Löwdin charge depends on its basis, and suits only a comparison of the two places.", "clean_core": {"period_ang": 3.11, "in_6.21_ang_of_line": {"rings_of_3_4_5_or_7_atoms": {}, "atoms_without_their_four_usual_neighbours": {}}, "shortest_and_longest_bonds_ang": {"Al–N": [1.84, 2.08]}, "least_and_greatest_bond_angle_deg": [91, 133]}, "at_the_core": {"ang_from_the_core's_middle": 3.9, "clean_site's_Voronoi_volume_percent_over_the_crystal's": 0.2, "clean_site's_neighbours": {"N": 4}, "electron's_potential_energy_at_the_clean_site_over_the_far_atoms'_eV": 0.05, "nearest_atoms": "4 N at 1.85–1.91 Å", "ang_off_its_site": 0.02, "host_atoms_that_moved_over_0.3_bonds": 0, "Lowdin_charge_e": 1.25, "moment_added_to_the_cell_muB": 0.0, "charge_correction_eV": 0.11, "atoms": ["Ge 0.00 0.00 0.00", "N 1.73 -0.63 -0.14", "N -0.90 -0.61 -1.50", "N 0.02 1.88 -0.16", "N -0.91 -0.60 1.57", "Al -0.88 -2.54 -1.21", "Al -0.90 2.51 1.41", "Al 2.77 -0.01 1.28", "Al -2.72 0.00 -1.48", "Al 1.85 2.48 -0.36", "Al 0.01 0.01 3.12", "N 0.04 -3.11 0.40", "Al 0.01 0.01 -3.14", "Al 1.81 -2.53 0.50", "Al -2.72 0.01 1.62", "Al -0.90 2.50 -1.74", "Al -0.88 -2.53 1.91", "Al 2.79 0.00 -1.90"]}, "in_the_perfect_crystal": {"nearest_atoms": "4 N at 1.87–1.88 Å", "ang_off_its_site": 0.0, "host_atoms_that_moved_over_0.3_bonds": 0, "Lowdin_charge_e": 1.27, "moment_added_to_the_cell_muB": 0.0, "charge_correction_eV": 0.12, "atoms": ["Ge 0.00 0.00 0.00", "N 1.77 -0.60 0.00", "N -0.89 -0.60 -1.54", "N -0.89 -0.60 1.54", "N 0.00 1.88 0.00", "N 0.00 -3.09 0.00", "Al -0.91 2.50 -1.58", "Al -0.91 2.50 1.58", "Al 1.82 2.50 0.00", "Al -0.90 -2.53 1.55", "Al 1.80 -2.53 0.00", "Al -0.90 -2.54 -1.55", "Al 0.01 0.00 -3.13", "Al 0.01 0.00 3.13", "Al 2.70 0.00 1.58", "Al 2.70 0.00 -1.58", "Al -2.72 0.00 1.55", "Al -2.72 0.00 -1.55"]}}, "run_times": ["r²SCAN relaxation of the host alone in the dipole's cell, with a search for lower electronic states, in our DFT code (576 atoms): 324 s on 16 vCPUs (AMD EPYC).", "a search of a defect's sites and shapes, with the learned potential PET-MAD, 2 runs (576 atoms): 159 to 315 s each on 16 vCPUs (AMD EPYC, Intel Xeon).", "r²SCAN relaxation of the defect in the dipole's cell, with a search for lower electronic states, in our DFT code, 26 runs (576 atoms): 18 to 45 s each on one H100.", "relaxations with a learned potential, and not DFT, 10 runs (576 atoms): 6 to 20 s each on one shared H100.", "r²SCAN relaxation of the host after the guest has left, in the dipole's cell, with a search for lower electronic states, in our DFT code, 2 runs (576 atoms): 21 to 26 s each on one H100.", "HSE06 single point of the defect in the dipole's cell, with a search for lower electronic states, in our DFT code, 3 runs (576 atoms): 30 to 32 s each on one H100.", "HSE06 single point of the host alone in the dipole's cell, with a search for lower electronic states, in our DFT code (576 atoms): 27 s on one H200.", "r²SCAN relaxation of carriers that the clean core traps, in the dipole's cell, with a search for lower electronic states, in our DFT code, 4 runs (576 atoms): 396 to 1,771 s each on 16 vCPUs (AMD EPYC, Intel Xeon).", "HSE06 single point of carriers that the clean core traps, in the dipole's cell, with a search for lower electronic states, in our DFT code (576 atoms): 1,418 s on 32 vCPUs (AMD EPYC).", "dielectric-dependent r²SCAN hybrid single point of the defect in the dipole's cell, with a search for lower electronic states, in our DFT code (576 atoms): 42 s on one H100.", "dielectric-dependent r²SCAN hybrid single point of the host alone in the dipole's cell, with a search for lower electronic states, in our DFT code (576 atoms): 50 s on one H200.", "r²SCAN relaxation of the host alone in the perfect supercell, with a search for lower electronic states, in our DFT code (576 atoms): 280 s on 16 vCPUs (AMD EPYC).", "r²SCAN relaxation of the defect in the perfect supercell, with a search for lower electronic states, in our DFT code, 12 runs (576 atoms): 18 to 55 s each on one H100.", "HSE06 single point of the defect in the perfect supercell, with a search for lower electronic states, in our DFT code, 4 runs (576 atoms): 31 to 37 s each on one H100.", "HSE06 single point of the host alone in the perfect supercell, with a search for lower electronic states, in our DFT code (576 atoms): 33 s on one H100.", "dielectric-dependent r²SCAN hybrid single point of the defect in the perfect supercell, with a search for lower electronic states, in our DFT code (576 atoms): 41 s on one H100.", "dielectric-dependent r²SCAN hybrid single point of the host alone in the perfect supercell, with a search for lower electronic states, in our DFT code (576 atoms): 37 s on one H200."]}